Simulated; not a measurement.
{"subject": "Segregation of W to the coincidence interface of Ru(0001) with N-terminated wurtzite AlN(000-1)", "series": ["Guests at the coincidence interface of Ru(0001) with N-terminated wurtzite AlN(000-1), in which the guest changes", "W at the interfaces of Ru (hcp), in which the other material or the faces that meet changes"], "method": "Plane-wave PAW r²SCAN, at a cutoff of 510 eV, with no spin–orbit coupling, zero-point energy or entropy. The periodic cell has 156 sites and one guest for every 0.76 nm² of the interface, 9.4 Å from its images. Its size is fixed, and its second interface, whose atoms are held, is 15.0 Å away across the Ru. The learned potential PET-MAD proposed forms at the interface from 19 starts. r²SCAN relaxed 4 of those forms, mostly the likeliest to be lowest. The perfect crystal, in a cell of 96 sites, was searched likewise. The starts had the guest both on sites and in holes, and an atom that it replaces goes to the perfect crystal. A guest beside a vacancy wasn't tried, and a large one may lie lower there. Nor was it tried on the sites of the AlN or inside that, where it may lie lower. Relaxations ran to 0.015 eV/Å, looser than the program's default, on 6 k-points with a Gaussian smearing of 0.25 eV. Each energy is a single point on 31 k-points, at a smearing of 0.15 eV, with a search for lower electronic states, extrapolated to no smearing. In those the program solves a few k-points and interpolates to the rest, which isn't its default, and the search's trials take a coarser mesh. The other cells' meshes are about as dense. The other methods are such single points on r²SCAN's lowest structures, scaled to their own volume of Ru: PBEsol (480 eV, lengths × 0.9954) and RPBE (480 eV, lengths × 1.0116). Neighbours are an element's atoms up to 1.25 times as far as its nearest. A segregation energy is a form's energy less that of the guest's lowest form in the perfect crystal, so a negative one means that the interface binds it. Whether the guest would dissolve or precipitate isn't tested.", "known_errors": "In our tests on 6 cases at interfaces, twice the area moved the lowest segregation energy by 0.04 eV on average (8% of the mean size, and at most 0.11 eV), and the change in the work of separation by 0.07 eV on average (8% of the mean size, and at most 0.18 eV). Harder searches on other potentials found a form over 0.05 eV lower, in the bulk or at the interface, in none of 20 random cases, and on the faces in 4 of 20. None of those tests had a compound wire or SiO2. ", "lab_check": "Too few measurements could be compared to pass or fail our segregation energies at interfaces. Against the only one, a loosely measured enthalpy at Al's interface with Al₂O₃, r²SCAN bound the guest too weakly, by 57% of the measured size.", "clean_interface": {"method": "r²SCAN", "surface_cells_of_wire_and_partner": [4, 3], "angle_between_their_shortest_lattice_vectors_deg": 30.0, "wire_strain_percent": 0, "partner_principal_strains_percent": [0.5, 0.5], "wire_thickness_A": 15.0, "partner_thickness_A": 10.3, "wire_atoms_in_a_full_layer": 12, "wire_atoms_added_at_the_interface": 0, "wires_outer_layers": [{"atoms": 12, "spacing_from_the_partners_first_layer_A": 2.09}], "pairs_across_the_interface": {"Ru-Al": {"shortest_A": 2.83, "within_3.2_A": {"pairs_per_nm2": 11.8, "mean_A": 2.83}}, "Ru-N": {"shortest_A": 2.2, "within_2.6_A": {"pairs_per_nm2": 11.8, "mean_A": 2.2}}}, "work_of_separation_J_m2": 3.52, "work_of_parting_one_layer_within_the_wire_J_m2": 5.36, "found_by": "learned potentials' searches over translations and the number of the wire's atoms, with the lowest forms relaxed in r²SCAN. The orientation and termination were chosen, and the interface was kept sharp."}, "in_the_perfect_crystal": [{"form": "in place of Ru", "r²SCAN": {"site_without_the_guest": {"neighbours": "12 Ru at a mean 2.67 Å", "Voronoi_volume_A3": 13.5}, "guest_to_neighbours_A": {"Ru": [2.65, 2.65, 2.65, 2.65, 2.65, 2.65, 2.72, 2.72, 2.72, 2.72, 2.72, 2.72]}, "guest_Voronoi_volume_A3": 13.7, "largest_move_of_the_host_A": 0.02, "guest_Bader_charge_e": 0.91, "guest_Hirshfeld_moment_muB": 0.0}, "PBEsol": {"guest_Hirshfeld_moment_muB": 0.0}, "RPBE": {"guest_Hirshfeld_moment_muB": 0.0}}], "at_the_interface": [{"form": "in place of Ru, 1.1 Å from the plane (the roomiest site)", "such_places_per_nm2": 3.95, "r²SCAN": {"site_without_the_guest": {"neighbours": "9 Ru at a mean 2.65 Å, 3 N at a mean 2.80 Å and 3 Al at a mean 3.23 Å", "Voronoi_volume_A3": 13.7}, "guest_off_that_site_A": 0.52, "guest_to_neighbours_A": {"N": [2.33, 2.33, 2.33], "Ru": [2.59, 2.59, 2.59, 2.89, 2.89, 2.9, 2.98, 2.98, 2.98], "Al": [2.89, 2.89, 2.89]}, "guest_Voronoi_volume_A3": 13.2, "largest_move_of_the_host_A": 0.11, "guest_Bader_charge_e": 1.21, "guest_Hirshfeld_moment_muB": 0.0, "segregation_energy_eV": -0.46}, "PBEsol": {"guest_Hirshfeld_moment_muB": 0.0}, "RPBE": {"guest_Hirshfeld_moment_muB": 0.0}}, {"form": "in place of Ru, 3.1 Å from the plane (the tightest site)", "such_places_per_nm2": 11.84, "r²SCAN": {"site_without_the_guest": {"neighbours": "12 Ru at a mean 2.65 Å", "Voronoi_volume_A3": 13.2}, "guest_to_neighbours_A": {"Ru": [2.53, 2.55, 2.66, 2.67, 2.67, 2.67, 2.69, 2.7, 2.7, 2.73, 2.73, 2.74]}, "guest_Voronoi_volume_A3": 13.4, "largest_move_of_the_host_A": 0.05, "guest_Bader_charge_e": 0.97, "guest_Hirshfeld_moment_muB": 0.0, "segregation_energy_eV": -0.22}}, {"form": "in place of Ru, 3.1 Å from the plane", "such_places_per_nm2": 3.95, "r²SCAN": {"site_without_the_guest": {"neighbours": "12 Ru at a mean 2.66 Å", "Voronoi_volume_A3": 13.3}, "guest_to_neighbours_A": {"Ru": [2.58, 2.58, 2.58, 2.69, 2.69, 2.69, 2.69, 2.7, 2.7, 2.74, 2.74, 2.74]}, "guest_Voronoi_volume_A3": 13.5, "largest_move_of_the_host_A": 0.05, "guest_Bader_charge_e": 0.97, "guest_Hirshfeld_moment_muB": 0.0, "segregation_energy_eV": -0.16}}, {"form": "in place of Ru, 1.0 Å from the plane", "such_places_per_nm2": 11.84, "r²SCAN": {"site_without_the_guest": {"neighbours": "1 N at a mean 2.20 Å, 9 Ru at a mean 2.67 Å and 3 Al at a mean 3.26 Å", "Voronoi_volume_A3": 13.3}, "guest_to_neighbours_A": {"N": [2.1], "Ru": [2.54, 2.55, 2.65, 2.7, 2.71, 2.73, 2.75, 2.76, 2.9], "Al": [2.89, 3.36, 3.39]}, "guest_Voronoi_volume_A3": 13.5, "largest_move_of_the_host_A": 0.1, "guest_Bader_charge_e": 1.09, "guest_Hirshfeld_moment_muB": 0.0, "segregation_energy_eV": -0.09}}], "lowest_form": {"segregation_energy_eV": {"r²SCAN": -0.46, "PBEsol": -0.57, "RPBE": -0.34}, "agreement": "The methods agree on the sign. In r²SCAN, PBEsol and RPBE the interface binds the guest. They span 0.23 eV, or 40% of the largest."}, "cohesion": {"method": "The cell is parted between its two materials by 13 Å of vacuum, with a dipole correction, and relaxed. The change in the work of separation is the guest's energy on the faces less that in its lowest form at the interface (Rice and Wang's measure), so a positive one strengthens it and a negative one embrittles it. This is ideal brittle parting, with no plasticity, and it matters only as far as the guest gathers there. r²SCAN relaxed 3 of the potential's forms on the faces. The two materials stay joined at the cell's second interface.", "lab_check": "This sort missed its lab check, of the sign of a guest's effect on adhesion. With the guest in the lowest form that counted on either face, r²SCAN (in some cases r²SCAN+rVV10) had the right sign in 12 of 13 cases where it lowers a measured adhesion, and in 6 of 11 where it raises one (3 of 11 before we found values on oxides' faces unsound, and stopped counting them). With the guest kept on the wire's face those were 9 of 13 and 9 of 11. Most of the measurements are loose, and a bare face can be far more reactive than a real one.", "doubts": ["Some of these results are doubtful; see the notes after them."], "with_the_guest_on_the_face_of_the_wire": {"form": "in place of Ru, 2.0 Å beneath the outermost plane of the face of Ru", "r²SCAN": {"site_without_the_guest": {"neighbours": "12 Ru at a mean 2.65 Å", "Voronoi_volume_A3": 13.2}, "guest_to_neighbours_A": {"Ru": [2.57, 2.57, 2.57, 2.69, 2.69, 2.69, 2.71, 2.71, 2.71, 2.71, 2.71, 2.71]}, "guest_Voronoi_volume_A3": 13.4, "largest_move_of_the_host_A": 0.02, "guest_Bader_charge_e": 1.0, "guest_Hirshfeld_moment_muB": 0.0, "change_in_work_function_eV": -0.06, "segregation_energy_eV": -0.35}, "PBEsol": {"guest_Hirshfeld_moment_muB": 0.0}, "RPBE": {"guest_Hirshfeld_moment_muB": 0.0}, "change_in_work_of_separation_eV_per_guest": {"r²SCAN": 0.11, "PBEsol": 0.25, "RPBE": 0.03}, "at_this_coverage": {"r²SCAN": {"J_m2": 0.02, "percent_of_the_clean_work": 0.7}}, "agreement": "In r²SCAN and PBEsol it raises the work of this parting, which isn't the easiest. In RPBE the value is within 0.05 eV of zero. They span 0.22 eV, or 88% of the largest."}, "with_the_guest_on_the_face_of_the_other_material": {"form": "added, 1.0 Å beyond the outermost plane of the face of AlN", "r²SCAN": {"guest_to_neighbours_A": {"N": [1.85, 1.85, 1.85]}, "largest_move_of_the_host_A": 0.39, "guest_Bader_charge_e": 1.91, "guest_Hirshfeld_moment_muB": 0.86, "change_in_work_function_eV": -0.01, "segregation_energy_eV": -1.33}, "PBEsol": {"guest_Hirshfeld_moment_muB": 0.82}, "RPBE": {"guest_Hirshfeld_moment_muB": 0.85}, "change_in_work_of_separation_eV_per_guest": {"r²SCAN": -0.87, "PBEsol": -1.69, "RPBE": -1.46}, "at_this_coverage": {"r²SCAN": {"J_m2": -0.18, "percent_of_the_clean_work": -5.2}}, "agreement": "The methods agree on the sign. In r²SCAN, PBEsol and RPBE it lowers the work of separation of the interface. They span 0.82 eV, or 49% of the largest."}, "notes_on_the_results": {"doubts": ["In r²SCAN, PBEsol and RPBE, on the faces, the cell without the guest is magnetic, and the guest can change its moments."]}}, "structure": {"about": "The lowest form at the interface, relaxed in r²SCAN, in Å, from the guest outwards. The interface is normal to z.", "cell": [[8.113, 4.684, 0.0], [-8.113, 4.684, 0.0], [0.0, 0.0, 25.293]], "atoms": "W 0.00 0.00 0.00; N 0.86 1.49 1.57; N -1.72 -0.01 1.57; N 0.86 -1.49 1.57; Ru -2.54 -0.02 -0.51; Ru 1.26 2.20 -0.51; Ru 1.28 -2.20 -0.51; Al -0.93 1.60 2.22; Ru -1.41 2.47 -0.48; Al 1.85 0.00 2.22; Al -0.92 -1.61 2.22; Ru -1.43 -2.47 -0.48; Ru 2.86 -0.02 -0.48; Ru -1.31 0.80 -2.55; Ru 1.36 0.73 -2.55; Ru -0.04 -1.54 -2.55; N -1.79 3.11 1.62; N 3.59 -0.01 1.62; N -1.80 -3.12 1.62; Ru 0.00 3.11 -2.53; Ru -2.69 -1.56 -2.53; Ru 2.70 -1.56 -2.53; Al 1.80 3.11 2.10; Al -3.59 0.00 2.10; Al 1.79 -3.12 2.10; N -0.90 1.55 4.09; N 1.80 0.00 4.09; N -0.90 -1.56 4.09; Ru 0.00 0.00 -4.65; Ru -4.13 2.21 -0.48; Ru -4.13 -2.21 -0.48; Ru -4.03 0.75 -2.54; Ru 2.67 3.11 -2.54; Ru 1.36 -3.87 -2.55; Ru 4.06 0.81 -2.54; Al 0.91 1.56 4.66; Al -1.81 -0.01 4.66; Al 0.91 -1.57 4.66; N -4.49 -1.59 1.60; N -4.50 1.58 1.60; Al 4.51 1.55 2.15; Al 4.51 -1.56 2.15; Ru 1.35 2.33 -4.67; Ru -2.69 -0.01 -4.67; N 1.80 3.11 4.02; Ru 1.35 -2.33 -4.67; N -3.59 0.00 4.02; N 1.80 -3.12 4.02; Ru -1.35 2.35 -4.67; Ru 2.72 -0.01 -4.67; Ru -1.36 -2.35 -4.67; Ru -5.41 0.00 -0.54; Ru 5.41 0.00 -0.53; Al -1.81 3.13 4.66; Al 3.62 -0.01 4.66; Al -1.81 -3.14 4.66; Ru 5.38 -1.58 -2.54; N 4.51 1.55 4.06; N 4.51 -1.56 4.06; Ru -4.06 2.33 -4.66; Ru -4.06 -2.34 -4.66; Al -4.51 1.56 4.62; Al -4.50 -1.57 4.62; N 0.90 1.56 6.55; N -1.80 -0.01 6.55; N 0.90 -1.57 6.55; Ru 1.35 0.78 -6.81; Ru -1.35 0.78 -6.81; Ru 0.00 -1.57 -6.81; Ru 5.41 0.00 -4.66; Ru -5.41 0.00 -4.67; Ru 6.79 0.76 -2.54; Al -0.90 1.56 7.13; Al 1.81 -0.01 7.13; Al -0.90 -1.57 7.13; N -7.24 -0.01 1.60; N -1.80 3.12 6.55; N 3.61 -0.01 6.55; Ru 0.00 3.12 -6.80; N -1.80 -3.13 6.55; Ru -2.70 -1.57 -6.80; Ru 2.71 -1.57 -6.80; Al 7.20 0.00 2.15; Ru 2.71 3.12 -6.81; Ru -2.70 3.12 -6.81; Ru -4.06 0.78 -6.81; Ru 4.06 0.78 -6.81; Ru -7.96 -0.01 -0.49; Al 1.81 3.12 7.13; Al -3.61 0.00 7.13; Al 1.81 -3.13 7.13; N -4.51 1.55 6.52; N -4.51 -1.56 6.52; N 7.20 0.00 4.06; Al -7.21 -0.01 4.62; Al 4.51 1.56 7.13; Al 4.51 -1.57 7.13; Ru 0.00 0.00 -8.93; N -0.90 1.56 9.03; N 1.81 0.00 9.03; N -0.90 -1.57 9.03; Ru -8.10 -0.01 -4.66; Ru -1.35 2.33 -8.95; Ru -1.34 -2.34 -8.95; Ru 2.70 0.00 -8.95; Ru 1.36 2.34 -8.95; Ru -2.71 0.00 -8.95; Ru 1.36 -2.35 -8.95; Ru -6.76 0.77 -6.81; Ru 6.76 0.78 -6.81; N 1.80 3.11 9.03; N -3.60 0.00 9.03; N -7.21 -0.01 6.52; N 1.80 -3.12 9.03; Al 0.89 1.54 9.65; Al -1.78 -0.01 9.65; Al 0.89 -1.55 9.65; Ru -4.05 2.34 -8.95; Ru -0.01 4.68 -8.95; Ru 4.06 2.33 -8.95; Al 7.22 -0.01 7.13; N 4.51 1.56 9.03; N 4.51 -1.57 9.03; Al -1.81 3.14 9.65; Al 3.63 -0.01 9.65; Al -1.81 -3.14 9.65; Ru -5.41 0.00 -8.95; Ru 5.41 0.00 -8.95; Al -4.52 1.54 9.65; Al -4.52 -1.55 9.65; Ru -1.36 0.75 -11.07; Ru 1.34 0.79 -11.07; Ru 0.02 -1.56 -11.07; Ru 0.00 3.12 -11.06; Ru -2.70 -1.57 -11.06; Ru 2.71 -1.57 -11.06; N 7.22 0.00 9.03; Ru -2.68 3.12 -11.07; Ru 4.05 0.75 -11.07; Ru -1.37 -3.89 -11.07; Ru -4.07 0.79 -11.07; Al -7.19 -0.01 9.65; Ru 0.00 0.00 12.12; Ru -5.38 -1.56 -11.07; Ru -1.34 2.34 12.15; Ru 2.70 -0.01 12.15; Ru -1.35 -2.34 12.15; Ru 1.35 2.35 12.15; Ru -2.71 -0.01 12.15; Ru 1.36 -2.35 12.15; Ru -6.77 0.75 -11.07; Ru -0.01 4.67 12.15; Ru -4.04 -2.35 12.15; Ru 4.05 -2.34 12.15; Ru -5.41 0.00 12.12; Ru 5.41 0.00 12.12"}, "run_times": ["relaxations with the learned potential PET-MAD, which propose the guest's sites, 3 runs (96 to 156 atoms): 101 to 330 s each on 16 vCPUs (AMD EPYC, Intel Xeon).", "r²SCAN relaxation, 10 runs (96 to 156 atoms): 80 to 1,221 s each on 8 vCPUs (AMD EPYC, Intel Xeon).", "r²SCAN single point, with a search for lower electronic states, in the DFT code, 2 runs (96 atoms): 664 to 970 s each on 8 vCPUs (AMD EPYC).", "PBEsol stresses of the perfect crystal, for its lattice, in the DFT code (2 atoms): 13 s on 16 vCPUs (AMD EPYC).", "PBEsol single point, with a search for lower electronic states, in the DFT code, 2 runs (96 atoms): 578 to 595 s each on 8 vCPUs (AMD EPYC).", "RPBE stresses of the perfect crystal, for its lattice, in the DFT code (2 atoms): 13 s on 16 vCPUs (AMD EPYC).", "RPBE single point, with a search for lower electronic states, in the DFT code, 2 runs (96 atoms): 588 to 610 s each on 8 vCPUs (AMD EPYC).", "r²SCAN single point, with a search for lower electronic states, in the DFT code, 5 runs (156 atoms): 894 to 1,666 s each on 16 vCPUs (AMD EPYC 9755, Intel Xeon).", "PBEsol single point, with a search for lower electronic states, in the DFT code, 2 runs (156 atoms): 419 to 506 s each on 16 vCPUs (AMD EPYC, Intel Xeon).", "RPBE single point, with a search for lower electronic states, in the DFT code, 2 runs (156 atoms): 441 to 1,390 s each on 16 vCPUs (AMD EPYC, Intel Xeon).", "r²SCAN relaxation, 5 runs (156 to 157 atoms): 1,165 to 2,535 s each on 16 vCPUs (AMD EPYC, Intel Xeon).", "r²SCAN single point, with a search for lower electronic states, in the DFT code (156 atoms): 125 s on one H200.", "r²SCAN single point, with a search for lower electronic states, in the DFT code, 3 runs (156 to 157 atoms): 1,216 to 2,028 s each on 32 vCPUs (AMD EPYC, Intel Xeon).", "PBEsol single point, with a search for lower electronic states, in the DFT code, 3 runs (156 to 157 atoms): 1,008 to 1,646 s each on 32 vCPUs (AMD EPYC, Intel Xeon).", "PBEsol single point, with a search for lower electronic states, in the DFT code (156 atoms): 87 s on one H200.", "RPBE single point, with a search for lower electronic states, in the DFT code, 3 runs (156 to 157 atoms): 829 to 1,996 s each on 32 vCPUs (AMD EPYC, Intel Xeon).", "RPBE single point, with a search for lower electronic states, in the DFT code (156 atoms): 95 s on one H200."]}